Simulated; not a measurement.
{"material": "amorphous Zr₇₈Ta₂₂ oxide", "family": "amorphous high-κ oxides", "design": {"base": "Zr", "second": "Ta", "second_percent": 22, "third": null, "third_percent": 0, "fourth": null, "fourth_percent": 0, "nitrogen": 0}, "nominal_atomic_percent": {"O": 67.85, "Ta": 7.07, "Zr": 25.08}, "method": "One cell of this glass, which learned potentials quenched from the melt and DFT then relaxed. One cell's values scatter about the glass's. Springs kept the hot anions from pairing. So fast a quench leaves more disorder than a real glass has, and the composition may really crystallise or unmix. VASP then calculated the cells in r²SCAN+rVV10 at one k-point, without spin. A cell counts as relaxed if no force is over 0.15 eV/Å. A learned potential proposes how the ions follow a strain or a field, and directions in which it slides are pinned. That can leave one cell's modulus a fifth too high. The moduli are Voigt's averages, an upper bound. Neighbours are counted within 1.32 times the cation's usual distance to its three nearest anions, and their means are over the cations. The mean bond length averages each kind of bond's median. The formation energy is from the elements' crystals and molecules, whose runs had their own cutoff and k-meshes, with no correction. The electrons' responses are plain r²SCAN's. The spectrum is of independent electrons on a finer mesh, with the empty bands raised by HSE06's shift. Tauc's line is fitted where α is 30,000 to 200,000 per cm, and no gap is given where it ends well below the cells' lowest transitions. The index is at 633 nm, from ε∞ in a finite field, with that spectrum's dispersion.", "check_against_measurements": {"summary": "Against measurements on dense films and bulk glasses of oxides and oxynitrides, this method's mean error, and its root-mean-square error in a change, were: density 1% low and 5% (45 cases); Young's modulus 18% low and 21% (29 cases); index 1% high and 3% (34 cases); dielectric constant κ 3% low and 37% (76 cases); Tauc gap 13% low and 23% (31 cases, and 1 with no value). Over amorphous materials of all sorts, they were 1% high and 2% for 50 bond lengths, and 1% high and 13% for 53 coordination numbers. No formation energy or thermal conductivity was compared.", "properties": {"density": {"bar": "met", "least_change_taken_as_resolved": "12%"}, "Young's modulus": {"bar": "missed, with an error in a change of 21% (23% among films), against a bar of 11% and 64% for predicting no change", "least_change_taken_as_resolved": "26%"}, "refractive index": {"bar": "missed, with an error in a change of 4.1% among films, against a bar of 3.5% and 19% for predicting no change", "least_change_taken_as_resolved": "7%"}, "dielectric constant κ": {"bar": "missed, with an error in a change of 37% (45% among films), against a bar of 15% and 90% for predicting no change", "least_change_taken_as_resolved": "57%"}, "Tauc gap": {"bar": "missed, with an error in a change of 23%, against a bar of 9% and 39% for predicting no change", "least_change_taken_as_resolved": "26%"}, "mean bond length": {"bar": "missed, with an error in a change of 2.7% among films, against a bar of 2% and 22% for predicting no change", "least_change_taken_as_resolved": "4%"}, "mean coordination number": {"bar": "missed, with an error in a change of 13% (15% among films), against a bar of 10% and 69% for predicting no change", "least_change_taken_as_resolved": "17%"}}}, "known_limit": "In the comparison with measurements, five of nine films with much La or Zr had a calculated κ of 1.6 to 1.8 times the measured one, though two of LaLuO₃ had a third too little. So a rise in κ that comes from adding either may not be real.", "atoms_in_the_cell": {"O": 70, "Ta": 8, "Zr": 25}, "density_g_per_cm3": 6.178, "youngs_modulus_gpa": 130.149, "mean_coordination": 6.273, "mean_bond_length_angstrom": 2.086, "formation_energy_ev_per_atom": -3.488, "static_dielectric_constant": 23.161, "refractive_index": 2.184, "tauc_gap_ev": 4.844, "bulk_modulus_gpa": 99.632, "shear_modulus_gpa": 50.749, "electronic_dielectric_constant": 4.592, "hse06_gap_between_levels_at_gamma_ev": 4.62, "failures": [], "structure_from_the_learned_potential": {"cubic_cell_side_angstrom": 10.96, "positions_angstrom": {"O": [[6.845, 3.705, 8.076], [3.579, 2.208, 2.288], [6.153, 3.384, 1.35], [5.496, 0.793, 1.083], [6.918, 9.389, 10.042], [5.969, 10.504, 5.54], [1.564, 10.932, 10.266], [3.355, 10.192, 1.926], [2.59, 6.459, 6.277], [2.927, 8.173, 4.169], [5.44, 9.442, 3.382], [0.813, 4.699, 4.921], [0.121, 5.903, 7.234], [1.043, 3.95, 8.728], [7.486, 6.993, 9.661], [5.903, 6.23, 6.368], [10.756, 6.623, 2.829], [8.286, 2.877, 4.761], [7.66, 1.784, 10.107], [3.036, 2.079, 7.924], [3.409, 4.96, 4.085], [0.254, 5.458, 0.111], [0.434, 8.6, 0.444], [1.523, 4.656, 2.239], [10.576, 3.206, 3.262], [8.442, 6.816, 7.321], [4.425, 8.656, 8.994], [8.599, 7.9, 1.668], [5.251, 3.573, 5.923], [9.867, 10.107, 8.859], [5.942, 7.487, 1.464], [8.686, 1.421, 2.454], [5.19, 6.18, 9.115], [6.282, 1.733, 3.742], [3.708, 4.656, 7.688], [2.595, 2.197, 10.949], [10.498, 9.736, 3.058], [2.026, 6.339, 9.39], [7.895, 7.742, 4.506], [4.308, 8.39, 6.464], [5.213, 0.239, 9.375], [5.32, 7.001, 3.921], [8.361, 10.779, 0.511], [1.756, 8.506, 7.976], [0.709, 0.828, 7.739], [9.119, 4.818, 9.131], [0.544, 7.655, 5.143], [1.383, 1.296, 3.136], [2.359, 3.009, 5.619], [9.097, 3.306, 0.965], [6.437, 4.771, 3.689], [10.941, 0.803, 1.238], [4.942, 2.933, 9.747], [0.876, 10.342, 5.564], [3.755, 7.55, 0.336], [6.766, 8.958, 7.353], [8.432, 1.22, 7.307], [9.18, 5.345, 5.062], [2.242, 7.133, 2.144], [3.149, 10.515, 6.949], [10.886, 1.712, 5.323], [3.809, 4.684, 0.665], [10.259, 7.523, 9.276], [10.27, 2.05, 9.814], [8.461, 5.185, 2.383], [9.957, 3.408, 7.046], [8.832, 0.155, 4.969], [5.625, 1.381, 7.152], [9.48, 9.01, 6.68], [3.485, 0.726, 4.619]], "Ta": [[10.794, 5.707, 9.092], [5.127, 5.148, 4.942], [4.768, 2.964, 7.836], [10.354, 8.278, 1.958], [9.33, 1.414, 0.503], [6.583, 0.265, 10.624], [9.97, 3.665, 5.216], [4.482, 2.978, 0.635]], "Zr": [[6.037, 8.451, 5.306], [6.985, 5.726, 8.146], [2.355, 6.023, 0.465], [1.806, 4.612, 6.873], [7.131, 1.216, 5.574], [8.692, 2.823, 8.564], [10.304, 0.783, 3.524], [9.624, 7.196, 5.717], [7.232, 6.742, 2.83], [2.014, 3.196, 3.586], [7.6, 3.21, 2.709], [5.017, 10.205, 7.616], [4.061, 8.23, 2.364], [0.631, 9.28, 9.456], [4.812, 0.412, 3.269], [2.188, 8.813, 5.972], [1.741, 6.43, 3.985], [1.382, 1.941, 9.265], [10.041, 10.957, 6.699], [2.1, 0.655, 1.259], [3.561, 6.986, 8.103], [5.676, 7.751, 10.375], [2.097, 1.031, 6.08], [8.414, 8.566, 8.546], [10.379, 4.708, 1.825]]}}, "structure_relaxed_by_dft": {"cubic_cell_side_angstrom": 10.923, "positions_angstrom": {"O": [[6.82, 3.675, 8.035], [3.562, 2.215, 2.298], [6.118, 3.374, 1.332], [5.446, 0.79, 1.102], [6.862, 9.37, 9.977], [5.895, 10.5, 5.444], [1.605, 0.002, 10.21], [3.345, 10.143, 1.974], [2.613, 6.365, 6.215], [2.941, 8.044, 4.114], [5.492, 9.395, 3.302], [0.793, 4.679, 4.935], [0.152, 5.886, 7.204], [1.038, 3.984, 8.783], [7.484, 6.991, 9.632], [5.844, 6.222, 6.388], [10.601, 6.453, 3.054], [8.275, 2.829, 4.751], [7.638, 1.769, 10.064], [2.968, 2.146, 7.85], [3.395, 4.966, 3.984], [0.16, 5.605, 0.157], [0.414, 8.695, 0.312], [1.516, 4.706, 2.207], [10.577, 3.191, 3.268], [8.393, 6.827, 7.269], [4.398, 8.595, 8.98], [8.813, 7.765, 1.694], [5.201, 3.58, 5.899], [9.765, 10.134, 8.836], [5.997, 7.461, 1.454], [8.674, 1.396, 2.462], [5.193, 6.135, 9.117], [6.239, 1.762, 3.739], [3.688, 4.66, 7.699], [2.573, 2.207, 0.008], [10.603, 9.634, 3.004], [2.029, 6.348, 9.381], [7.896, 7.74, 4.507], [4.294, 8.372, 6.428], [5.131, 0.251, 9.363], [5.342, 6.996, 3.918], [8.258, 10.73, 0.563], [1.771, 8.445, 7.886], [0.727, 0.726, 7.743], [9.077, 4.825, 9.06], [0.585, 7.641, 5.139], [1.379, 1.271, 3.127], [2.365, 2.993, 5.528], [9.074, 3.269, 0.955], [6.421, 4.752, 3.705], [10.907, 0.758, 1.219], [4.898, 2.94, 9.708], [0.857, 10.297, 5.505], [3.739, 7.504, 0.463], [6.767, 9.0, 7.28], [8.393, 1.234, 7.27], [9.066, 5.266, 5.172], [1.784, 7.341, 2.062], [3.122, 10.5, 6.961], [10.837, 1.664, 5.314], [3.756, 4.719, 0.684], [10.243, 7.545, 9.176], [10.241, 2.031, 9.777], [8.403, 5.112, 2.384], [10.05, 3.341, 7.055], [8.782, 0.112, 4.942], [5.587, 1.368, 7.132], [9.523, 8.95, 6.665], [3.443, 0.618, 4.599]], "Ta": [[10.766, 5.723, 9.062], [5.088, 5.173, 4.907], [4.761, 2.971, 7.791], [10.613, 8.134, 1.947], [9.284, 1.374, 0.509], [6.528, 0.273, 10.595], [9.953, 3.629, 5.215], [4.425, 3.019, 0.631]], "Zr": [[6.053, 8.45, 5.286], [6.991, 5.705, 8.126], [2.282, 6.08, 0.47], [1.792, 4.545, 6.872], [7.109, 1.213, 5.558], [8.686, 2.814, 8.541], [10.285, 0.698, 3.509], [9.613, 7.148, 5.66], [7.311, 6.756, 2.794], [2.015, 3.189, 3.521], [7.544, 3.18, 2.707], [4.977, 10.17, 7.61], [4.066, 8.222, 2.414], [0.634, 9.333, 9.325], [4.82, 0.4, 3.276], [2.197, 8.784, 5.921], [1.673, 6.365, 3.953], [1.379, 1.931, 9.236], [10.0, 10.907, 6.675], [2.096, 0.621, 1.259], [3.588, 6.927, 8.023], [5.671, 7.706, 10.355], [2.073, 1.023, 6.03], [8.386, 8.557, 8.515], [10.313, 4.693, 1.83]]}}, "run_times": ["melt and quench on the learned potential PET-MAD-S 1.6 (with VASP's single points, to correct its pressure), 6 runs (96 to 103 atoms): 7,500 to 8,504 s each on 4 vCPUs (AMD EPYC).", "r²SCAN+rVV10 relaxation in VASP, 6 runs (96 to 103 atoms): 340 to 1,316 s each on 16 vCPUs (AMD EPYC, Intel Xeon).", "r²SCAN response to a field in VASP, 4 runs (96 to 103 atoms): 959 to 1,357 s each on 16 vCPUs (Intel Xeon).", "r²SCAN+rVV10 force constants in VASP, 4 runs (96 to 103 atoms): 494 to 808 s each on 16 vCPUs (AMD EPYC).", "r²SCAN+rVV10 elastic constants in VASP, 6 runs (96 to 103 atoms): 800 to 1,201 s each on 16 vCPUs (AMD EPYC, Intel Xeon).", "HSE06 levels in VASP, 4 runs (96 to 103 atoms): 168 to 245 s each on 16 vCPUs (Intel Xeon).", "r²SCAN optical spectrum in VASP, 4 runs (96 to 103 atoms): 633 to 1,052 s each on 16 vCPUs (AMD EPYC, Intel Xeon)."]}